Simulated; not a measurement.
{"formula": "Ba3Au4Al4", "space_group": "I-43m", "property": "relaxed structure and formation energy", "method": {"name": "r²SCAN", "program": "our DFT code", "known_error": "On alloys and other crystals with few anions or none in our tests, it missed measured formation enthalpies by 0.05 eV per atom and volumes by 1.5% on average. Its competing phases and elements may have used any of our builds. Put on one zero, their energies agreed within 0.13 meV per atom in nine of ten, but about one magnetic run in fifty ended in another state."}, "notes": ["A learned potential took the relaxation's first steps, and DFT finished it. No distortion of lower symmetry was looked for, except any that an order of spins or orbitals brings, so the crystal may be unstable against one.", "The values with spin–orbit coupling rest on a further run, with no atom moved. All the others leave it out. In our tests on six compounds, our DFT code and VASP differed by 0.01 eV per atom on average in the coupling's effect on the formation energy.", "The hull is built from a list of measured and predicted phases of these elements, in the same method. Most of those were relaxed by a learned potential and then loosely by DFT, which in a few left the potential's cell as it was.", "In our tests the cohesive energies of 22 transition metals missed by 0.4 eV per atom on average, and a compound carries its elements' errors in proportion.", "The states at the Fermi level are averaged over about 0.1 eV.", "The formation energy is relative to bcc Ba, fcc Au and fcc Al."], "structure": {"cell": {"a": 8.208}, "sites": [["Ba", "6b", 0, 0.5, 0.5], ["Au", "8c", 0.1876, 0.1876, 0.1876], ["Al", "8c", 0.3698, 0.3698, 0.3698]], "relaxed_in": "r²SCAN", "before_relaxation": {"source": "a calculated one from the Alexandria database", "space_group": "I-43m", "cell": {"a": 8.273}, "sites": [["Ba", "6b", 0, 0.5, 0.5], ["Au", "8c", 0.1882, 0.1882, 0.1882], ["Al", "8c", 0.3703, 0.3703, 0.3703]]}}, "values": {"formation_energy_eV_per_atom": -0.637, "energy_above_hull_meV_per_atom": 58, "cohesive_energy_eV_per_atom": 3.74, "band_gap_eV": 0.0, "states_at_fermi_level_per_eV_per_atom": 1.09, "unenhanced_sommerfeld_coefficient_mJ_per_K2_per_mol_of_atoms": 2.57, "density_g_per_cm3": 7.86, "volume_Å3_per_atom": 25.13, "magnetic_order": "none", "formation_energy_with_spin_orbit_eV_per_atom": -0.664, "band_gap_with_spin_orbit_eV": 0.0, "states_at_fermi_level_with_spin_orbit_per_eV_per_atom": 1.0, "dimensions_of_bonding": 3, "is_polar": false, "nearest_neighbours_Å": {"Au–Al": 2.59, "Ba–Au": 3.36}, "neighbours": {"Ba": "8 Au (4 at 3.36 and 4 at 3.94 Å), 4 Al at 3.39 Å and 4 Ba at 4.10 Å", "Au": "4 Al (1 at 2.59 and 3 at 2.69 Å) and 6 Ba (3 at 3.36 and 3 at 3.94 Å)", "Al": "4 Au (1 at 2.59 and 3 at 2.69 Å), 3 Al at 3.02 Å and 3 Ba at 3.39 Å"}, "lowest_mixture_of_other_formulas": [{"formula": "BaAuAl", "space_group": "P2_13", "share_of_atoms": 0.545, "formation_energy_eV_per_atom": -0.702, "structure_is_from": "OQMD"}, {"formula": "BaAu2Al2", "space_group": "C2/c", "share_of_atoms": 0.455, "formation_energy_eV_per_atom": -0.689, "structure_is_by_analogy": true}], "energy_above_that_mixture_meV_per_atom": 58}, "notes_on_the_results": {"notes": ["Another structure of this formula, one built by analogy with a form of Ba₃Pt₄Al₄, in space group Cmcm, lies 50 meV per atom below the crystal. That structure has a formation energy of −0.687 eV per atom and 25.5 Å³ per atom, and is listed with 22 atoms in its primitive cell. On its own mesh of k-points, that structure's gap is zero in r²SCAN.", "No lower state came from starting with parallel spins. The first, coarse run had moments, which died in the relaxation."]}, "run_times": {"relaxation_and_ground_state": ["The learned potential PET-MAD, first guess at the structure, which DFT may not use (11 atoms): 11 s on 4 vCPUs (AMD EPYC).", "Our DFT code, r²SCAN single point, 5 runs (11 atoms): from 9 s (5×5×5 k-mesh, light settings) to 33 s (5×5×5 k-mesh, spin-polarised, light settings) on 4 vCPUs (Intel Xeon), summing to 92 s.", "Our DFT code, r²SCAN relaxation, 2 runs (11 atoms, 6×6×6 k-mesh, spin-polarised, 5 steps): 13 to 14 s each on 16 vCPUs.", "Our DFT code, r²SCAN single point with band energies (11 atoms, 6×6×6 k-mesh, bands at 50 k-points): 32 s on 4 vCPUs (Intel Xeon).", "Our DFT code, r²SCAN single point with density of states (11 atoms, 4×4×4 k-mesh, 8×8×8 k-mesh for the density of states): 18 s on 4 vCPUs (Intel Xeon).", "Our DFT code, r²SCAN+SOC single point with density of states (11 atoms, 4×4×4 k-mesh, 8×8×8 k-mesh for the density of states): 11 s on 16 vCPUs (AMD EPYC).", "Together these used 20 vCPU-minutes."]}}